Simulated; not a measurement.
{"formula": "Ag2BeGeSe4", "space_group": "I-4", "property": "spin–orbit splittings at the band edges", "method": {"name": "r²SCAN with spin–orbit coupling", "program": "dft", "known_error": "In our tests on 11 semiconductors with no atom heavier than tellurium, r²SCAN's split-off energies were typically 5% under the measured ones (in Carrier and Wei, arXiv:cond-mat/0403409), while its gaps are usually too narrow, and its spin splittings have had only one test against measurement (Sakano et al., arXiv:1205.3005)."}, "notes": ["The bands, and so the gap, were made self-consistent with spin–orbit coupling, with no atom moved.", "Coordinates of k are in the reciprocal axes of the conventional cell.", "The remaining notes are on the crystal's structure and ground state.", "r²SCAN puts Cu's and Ag's filled d levels too high, so such a compound's gap is typically 0.6 to 1.1 eV too narrow, and can close."], "values": {"r²SCAN_gap_without_the_coupling_eV": 1.13, "r²SCAN_gap_with_the_coupling_eV": 1.08, "valence_top_at": "near k = (0.04, 0, 0)", "conduction_bottom_at": "Γ", "valence_split_off_energy_eV": 0.23, "valence_spin_splitting_meV": 43, "valence_spin_splitting_coefficient_α_eV_Å": 0.48, "conduction_spin_splitting_meV": 0, "conduction_spin_splitting_coefficient_α_eV_Å": "under 0.05"}, "structure": {"cell": {"a": 5.936, "c": 10.445}, "sites": [["Ag", "2a", 0, 0, 0], ["Ag", "2c", 0, 0.5, 0.25], ["Be", "2b", 0, 0, 0.5], ["Ge", "2d", 0, 0.5, 0.75], ["Se", "8g", 0.2023, 0.2414, 0.6182]], "relaxed_in": "r²SCAN", "starting_structure": "a calculated one from the Alexandria database"}, "ground_state": {"method": "r²SCAN", "program": "dft", "energy_above_hull_meV_per_atom": 8, "magnetic_order": "none"}, "notes_on_the_results": {"notes": ["Without the coupling, the valence edge at Γ has three levels within 288 meV. With it, the second pair of levels there lies 238 meV lower than the first, and the third 426 meV lower. That fits one threefold level which the crystal field has split, with a split-off energy of 234 meV, though the levels' orbitals weren't examined.", "Without the coupling, the conduction edge isn't a threefold level that lies clear of the other bands, so it gets no split-off energy.", "Spins at the valence edge: the band's two branches lie 43 meV apart. The edge lies 0.044 Å⁻¹ from Γ, where time reversal makes them meet, and 11 meV higher than the band there. Near Γ they part by 2αk, with a linear coefficient α of 0.48 eV Å across [0 0 1] and next to nothing along it. The spins turn the opposite way to k as k goes round the point, in Dresselhaus's pattern. Their component along any one axis makes up at most 50% of their squared length, with each direction of k weighted by its splitting squared.", "Spins at the conduction edge: the band's two branches lie within 1 meV of each other. Near Γ they have no splitting that is linear in k, or one with a coefficient under 0.05 eV Å."]}, "run_times": {"this_property": ["r²SCAN+SOC single point with band energies (8 atoms, 4×4×4 k-mesh, with a search for the band edges): 99 s on 16 vCPUs (AMD EPYC)."]}}